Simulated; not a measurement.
{"formula": "La5Te4S", "space_group": "I4/mmm", "property": "electric field gradients and quadrupole couplings", "method": {"name": "r²SCAN+rVV10", "program": "dft", "known_error": "In our tests on 74 crystals, 83 quadrupole couplings of various elements lay typically 10% from the measured ones, and within 25% four times in five, though small ones can be far off."}, "notes": ["The gradients are for atoms at rest. Vzz is the tensor's principal value of largest size. A coupling is the size of eQVzz/h, for the isotope's tabulated quadrupole moment Q (Stone, IAEA, INDC(NDS)-0833, 2021). A site's number counts its element's sites in the structure's order.", "Spin–orbit coupling is left out, which can move the gradients at and beside Te. In our tests it moved some heavy elements' by next to nothing, and Bi's in Bi₂Se₃ by over half."], "caution": "Some of these results are doubtful; see the notes after them.", "structure": {"cell": {"a": 4.486, "c": 31.901}, "sites": [["La", "2a", 0, 0, 0], ["La", "4e", 0, 0, 0.2041], ["La", "4e", 0, 0, 0.4107], ["Te", "4e", 0, 0, 0.1012], ["Te", "4e", 0, 0, 0.3059], ["S", "2b", 0, 0, 0.5]], "relaxed_in": "r²SCAN+rVV10", "starting_structure": "a calculated one from the Alexandria database"}, "values": {"sites": {"La1": {"Vzz_1e21_V_per_m2": -6.31, "asymmetry": 0.0, "Vzz_axis": "along c (towards a neighbouring Te)", "isotope": "139La", "quadrupole_coupling_size_MHz": 31.4, "highest_NQR_line_MHz": 6.73}, "La2": {"Vzz_1e21_V_per_m2": 3.91, "asymmetry": 0.0, "Vzz_axis": "along c (towards a neighbouring Te)", "isotope": "139La", "quadrupole_coupling_size_MHz": 19.5, "highest_NQR_line_MHz": 4.17}, "La3": {"Vzz_1e21_V_per_m2": -0.32, "asymmetry": 0.0, "Vzz_axis": "along c (towards a neighbouring S)", "isotope": "139La", "quadrupole_coupling_size_MHz": 1.6, "highest_NQR_line_MHz": 0.343}, "Te1": {"Vzz_1e21_V_per_m2": 2.55, "asymmetry": 0.0}, "Te2": {"Vzz_1e21_V_per_m2": 3.35, "asymmetry": 0.0}, "S": {"Vzz_1e21_V_per_m2": -3.8, "asymmetry": 0.0, "isotope": "33S", "quadrupole_coupling_size_MHz": 6.38, "highest_NQR_line_MHz": 3.19}}}, "ground_state": {"method": "r²SCAN+rVV10", "program": "dft", "energy_above_hull_meV_per_atom": 47, "magnetic_order": "none"}, "notes_on_the_results": {"notes": ["At La3, a coarser mesh of k-points changes the gradient by 8%.", "At Te1, Te2 and S, a coarser mesh of k-points may change the gradient by up to a quarter, or by 0.04 × 10²¹ V/m² where it is small."]}, "run_times": {"this_property": ["r²SCAN+rVV10 single point with electric field gradients, 2 runs (10 atoms): 17 s (675 k-points) and 27 s (1,323 k-points) on 16 vCPUs (AMD EPYC)."]}}